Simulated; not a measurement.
{"formula": "KEuO2", "space_group": "P6_3/mmc", "property": "magnetic ground state among collinear orders", "method": {"name": "r²SCAN", "program": "dft", "known_error": "On compounds whose moments are Eu's in our tests, it told rightly whether a magnet has a net moment or is an antiferromagnet in 40 of 65, gave a net moment to 25 of the 51 antiferromagnets, and gave moments to all 6 that have no magnetic order. Its competing phases and elements may have used any of our builds. Put on one zero, their energies agreed within 0.13 meV per atom in nine of ten, but about one magnetic run in fifty ended in another state."}, "notes": ["The moments are spins alone, and a site's is that within a sphere whose radius is about 0.4 of its atom's shortest bond.", "r²SCAN puts Eu's filled 4f levels too high, which narrows the gap of a compound of divalent Eu or closes it, and its volume can be 5% too small. It also binds trivalent Eu too weakly, by about 0.6 eV for each Eu atom beyond its usual error, in our test against measurement.", "Beside the open 4f shell of trivalent Ce, Eu or Yb, the gap in r²SCAN usually opens at the 4f levels, and was 4 to 8 times too narrow in our tests on five oxides."], "caution": "Some of these results are doubtful; see the notes after them.", "structure": {"cell": {"a": 3.549, "c": 12.37}, "sites": [["K", "2c", "1/3", "2/3", 0.25], ["Eu", "2a", 0, 0, 0], ["O", "4f", "1/3", "2/3", 0.5939]], "relaxed_in": "r²SCAN", "starting_structure": "a guess, made by putting other elements into another crystal's structure, and relaxing or resizing it with learned potentials"}, "values": {"magnetic_order": "ferromagnetic", "kind_of_order_is_decided_in_this_method": false, "net_moment_μB_per_formula_unit": 6.0, "magnetisation_T": 1.04, "site_moments_μB": {"Eu": 6.0, "O": -0.1}, "list_of_orders": [{"order": "parallel spins", "energy_meV_per_magnetic_atom": 0}, {"order": "spins opposed in none of the Eu–Eu pairs at 3.55 Å, none at 6.15 Å and half at 6.18 Å", "energy_meV_per_magnetic_atom": 0.0}, {"order": "spins opposed in none of the Eu–Eu pairs at 3.55 Å, none at 6.15 Å and all at 6.18 Å", "energy_meV_per_magnetic_atom": 0.0}, {"order": "spins opposed in 1/3 of the Eu–Eu pairs at 3.55 Å, 2/3 at 6.15 Å and none at 6.18 Å", "energy_meV_per_magnetic_atom": 6.8}]}, "ground_state": {"method": "r²SCAN", "program": "dft", "energy_above_hull_meV_per_atom": 5}, "notes_on_the_results": {"notes": ["By their coarse meshes of k-points, the list's energies can be several meV off.", "The crystal lies 5 meV per atom above another structure of this formula, one from the Materials Project in space group R-3m.", "Its Eu has a moment of about 6 μB, which marks it as trivalent, or nearly so. The real trivalent ion has no moment in its ground state, since its orbital moment, which is left out here, cancels its spin. r²SCAN also puts its one empty majority-spin 4f level at or just above the Fermi level, which closes any real gap or makes it far too narrow.", "The magnetic order is undecided, since the lowest states are too close to rank with confidence. One of them has opposed spins and no net moment, and the values are for another.", "This is the lowest state found from nine collinear starts. The list's distances and energies, per Eu, are from rougher runs with fewer k-points, on the structure relaxed from parallel spins. With the full k-points, and relaxed only where that promised a gain, the best other state (spins opposed in none of the pairs at 3.55 Å, none at 6.15 Å and all at 6.18 Å) lies within 0.1 meV per Eu of it. An order that turns over less often, as with two layers up and two down, or unevenly, as with one spin in four, lies closer to parallel spins, at 0.0 meV per Eu with the full k-points, but isn't counted as the best other state. The list leaves out further states, from +13.4 up."]}}